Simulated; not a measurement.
{"material": "Fd-3m HfMo₂(110) on C2/c Pd₅B₂(100)", "family": "joints between two conductors", "design": {"substrate": "Pd5B2", "film": "HfMo2", "fit": 1}, "method": "One abrupt interface between two stoichiometric slabs in vacuum, at 0 K, with the film strained to the substrate. Indices are on the axes of each space group's standard setting. Each crystal was relaxed beforehand in r²SCAN+rVV10 in VASP. The learned potential PET-MAD ranked its faces and endings, and with D3 chose the arrangement, and but for magnetic metals and some other magnets set the film's thinning and inner displacements and each slab's far face, which DFT holds as they are. r²SCAN+rVV10 in our DFT code (PAW, 480 eV, dipole correction) relaxed up to 6 Å on each side of the interface, and the same atoms of each slab alone, for up to three pairs of endings. The values are those of the pair with the highest work of separation less the cost of its two cuts, which is the potential's less what the bare slabs gain in DFT.", "check_against_measurements": {"summary": "The works were compared with published values for 30 pairs. The 6 pairs of solid elements, whose values rest on estimated surface energies, were 0.27 J/m² off (root mean square), but the 24 of a metal on a carbide, nitride or boride, mostly measured as liquid drops and then raised by 28% (the median by which the solid metals' calculated surface energies exceed their liquids' measured surface tensions), were 1.3 J/m² too high on average, and their differences hardly beat predicting none (1.15 against 1.26 J/m²). The work functions of 41 faces, nearly all of elements, were 0.31 eV off, and 0.11 eV too low on average. Works between other compounds, and the distance, are unchecked. About a fifth of the library was added after this comparison: most of its magnets, ordered alloys and semimetals, every crystal of over 24 atoms, and those with Pr, Nd or a noble gas.", "properties": {"work of separation": {"bar": "missed, with an error in a change of 1.18 J/m², against a bar of 0.45 and 1.44 for predicting no change", "least_change_taken_as_resolved": "1.45 J/m²"}, "contact potential": {"bar": "missed, with an error in a change of 0.41 eV, against a bar of 0.30 and 0.82 for predicting no change", "least_change_taken_as_resolved": "0.45 eV"}}}, "warnings": ["Nothing tests how far the two crystals would react in time, or whether this interface could be grown. Other faces, endings or oxygen contents can give very different values."], "caution": "Some of these results are doubtful; see the notes after them.", "substrate": {"formula": "Pd5B2", "space_group": "C2/c", "lattice_lengths_A": [12.818, 4.963, 5.477], "face": "(100)", "cells_in_the_ending": 1, "outer_planes_before_relaxing": "Pd₂B₂, Pd₂ at 1.5 Å, Pd₂ at 2.4 Å", "on_the_relaxed_bare_face": "each element's outermost atom lies at a depth of 0.0 Å for Pd and 0.4 Å for B", "bare_work_function_eV": 4.86}, "film": {"formula": "HfMo2", "space_group": "Fd-3m", "lattice_lengths_A": [7.535, 7.535, 7.535], "face": "(110)", "cells_in_the_ending": 1, "outer_planes_before_relaxing": "Mo, Hf₂Mo₂ at 1.3 Å, Mo₂ at 2.7 Å (the cut goes through a plane of Mo₂, and leaves it partly filled, with Mo)", "on_the_relaxed_bare_face": "each element's outermost atom lies at a depth of 0.0 Å for Mo and 1.2 Å for Hf", "note": "The lattice lengths are the unstrained crystal's, and the bare levels the strained film's.", "bare_work_function_eV": 4.12}, "fit": "2 cells of HfMo₂(110) on 3 of Pd₅B₂(100), with [1-10] along [001], in 81.5 Å² and 144 atoms; the film is strained by +2.8% and −1.2% in the plane and −0.7% along its normal", "values": {"work_of_separation_J_per_m2": 4.5, "shortest_distance_across_A": 2.19, "contact_potential_eV": -0.73}, "standard_errors": {"work_of_separation_J_per_m2": 0.09, "contact_potential_eV": 0.01}, "definitions": {"work_of_separation_J_per_m2": "The energy to part the interface into two relaxed slabs, with the film still strained.", "shortest_distance_across_A": "The shortest distance between an atom of the substrate and one of the film.", "contact_potential_eV": "The film's work function less the substrate's, on the bare faces that join.", "standard_errors": "Rough allowances for tied endings, a field in a slab, charge in r²SCAN's bands or a semimetal's gap on the k-mesh. They aren't statistical, and leave out the method's own error."}, "search": ["the learned potential PET-MAD, with D3's dispersion, relaxed 72 placings of 9 pairs of endings, and has a work of separation of 4.57 J/m² for this one", "Pd₅B₂ ends, before relaxing and in one cell of its face, in Pd₂B₂, Pd₂ at 1.5 Å, Pd₂ at 2.4 Å", "HfMo₂ ends, before relaxing and in one cell of its face, in Mo, Hf₂Mo₂ at 1.3 Å, Mo₂ at 2.7 Å (the cut goes through a plane of Mo₂, and leaves it partly filled, with Mo)"], "other_endings": ["in the same DFT with HfMo₂ ending in Hf₂Mo₂, Mo₂ at 1.3 Å, Hf₂Mo₂ at 2.7 Å, which ranks 0.15 J/m² behind: contact potential −0.74 eV and work of separation 4.32 J/m², with a bare work function of 4.11 eV for HfMo₂ and Mo–B nearest across (its joined cell's furthest atom, of B, moved 1.47 Å; less sure, for a rearranged joined cell and the start of a reaction or of mixing)", "in the same DFT with HfMo₂ ending in Mo₂, Hf₂Mo₂ at 1.3 Å, Mo₂ at 2.7 Å, which ranks 0.16 J/m² behind: contact potential −1.07 eV and work of separation 4.32 J/m², with a bare work function of 3.78 eV for HfMo₂ and Mo–B nearest across (its joined cell's furthest atom, of Pd, moved 1.84 Å; less sure, for a rearranged joined cell and the start of a reaction or of mixing)", "another pair of endings ties with the first, in this ranking or in the potential's alone, so its values could have come first"], "bonding": "shortest distance across 2.19 Å (Mo–B, the film's atom first); contacts within 1.17 times their covalent radii and 0.7 Å of both atoms' shortest: Mo–B 9.8 per nm² at 2.19–2.54 Å, Hf–B 4.9 per nm² at 2.51–2.66 Å, Hf–Pd 12.3 per nm² at 2.56–3.25 Å, Mo–Pd 14.7 per nm² at 2.62–2.93 Å", "structure": {"cell_A": [[0.0, 5.477, 0.0], [-14.888, 0.0, 0.0], [0.0, 0.0, 38.4]], "symbols": "Pd Pd Pd Pd B B Pd Pd Pd Pd B B Pd Pd Pd Pd Pd Pd B B Pd Pd Pd Pd B B Pd Pd Pd Pd Pd Pd B B Pd Pd Pd Pd B B Pd Pd Pd Pd Pd Pd B B Pd Pd Pd Pd B B Pd Pd Pd Pd Pd Pd B B Pd Pd Pd Pd B B Pd Pd Pd Pd Pd Pd B B Pd Pd Pd Pd B B Pd Pd Mo Hf Hf Mo Mo Mo Mo Hf Hf Mo Mo Mo Mo Hf Hf Mo Mo Mo Mo Hf Hf Mo Mo Mo Mo Hf Hf Mo Mo Mo Mo Hf Hf Mo Mo Mo Mo Hf Hf Mo Mo Mo Mo Hf Hf Mo Mo Mo Mo Hf Hf Mo Mo Mo Mo Hf Hf Mo Mo Mo", "substrate_atoms": 84, "positions_from_the_learned_potential_A": [[-5.33, 5.37, 6.67], [-9.56, 2.63, 6.67], [-7.03, 1.83, 7.8], [-7.86, 4.57, 7.8], [-5.9, 3.72, 7.95], [-8.99, 0.98, 7.95], [-5.28, 5.24, 9.33], [-9.6, 2.5, 9.33], [-7.12, 3.35, 10.24], [-7.77, 0.61, 10.24], [-6.43, 4.93, 11.47], [-8.46, 2.19, 11.47], [-5.42, 1.35, 11.72], [-9.47, 4.09, 11.72], [-7.79, 0.57, 12.94], [-7.1, 3.31, 12.94], [-9.51, 2.52, 14.23], [-5.49, 5.3, 14.18], [-8.44, 4.42, 14.27], [-6.49, 1.68, 14.51], [-7.99, 0.54, 15.6], [-7.26, 3.24, 15.66], [-9.62, 3.72, 17.19], [-5.5, 1.41, 16.8], [-8.9, 5.24, 18.46], [-5.96, 3.07, 18.05], [-6.98, 4.88, 17.71], [-4.56, 4.55, 19.02], [-0.37, 5.37, 6.67], [-4.6, 2.63, 6.67], [-2.07, 1.83, 7.8], [-2.89, 4.57, 7.8], [-0.94, 3.72, 7.95], [-4.02, 0.98, 7.95], [-0.32, 5.24, 9.33], [-4.64, 2.5, 9.33], [-2.15, 3.35, 10.24], [-2.81, 0.61, 10.24], [-1.47, 4.93, 11.47], [-3.49, 2.19, 11.47], [-0.46, 1.35, 11.72], [-4.5, 4.09, 11.72], [-2.83, 0.57, 12.94], [-2.13, 3.31, 12.94], [-4.56, 2.52, 14.14], [-0.4, 5.26, 14.17], [-3.55, 4.43, 14.32], [-1.42, 1.69, 14.33], [-2.93, 0.6, 15.57], [-2.04, 3.34, 15.57], [-4.62, 4.04, 16.43], [-0.35, 1.34, 16.46], [-3.85, 0.29, 17.45], [-1.21, 3.09, 17.5], [-3.11, 2.19, 18.0], [-1.91, 4.99, 17.95], [-10.29, 5.37, 6.67], [-14.53, 2.63, 6.67], [-12.0, 1.83, 7.8], [-12.82, 4.57, 7.8], [-10.86, 3.72, 7.95], [-13.95, 0.98, 7.95], [-10.24, 5.24, 9.33], [-14.57, 2.5, 9.33], [-12.08, 3.35, 10.24], [-12.73, 0.61, 10.24], [-11.4, 4.93, 11.47], [-13.42, 2.19, 11.47], [-10.38, 1.35, 11.72], [-14.43, 4.09, 11.72], [-12.75, 0.57, 12.94], [-12.06, 3.31, 12.94], [-14.36, 2.57, 14.19], [-10.37, 5.26, 14.25], [-13.34, 4.41, 14.48], [-11.44, 1.68, 14.32], [-12.66, 0.51, 15.66], [-11.86, 3.29, 15.62], [-14.35, 4.13, 16.9], [-10.23, 0.96, 17.11], [-13.9, 0.38, 17.99], [-10.72, 2.4, 18.47], [-12.78, 2.16, 17.78], [-12.09, 4.85, 18.69], [-0.71, 2.05, 31.73], [-12.75, 2.05, 30.64], [-14.67, 4.78, 30.65], [-2.53, 0.63, 30.71], [-2.52, 3.47, 30.71], [-11.77, 4.78, 29.54], [-0.59, 2.04, 29.34], [-1.54, 4.78, 28.08], [-3.36, 2.04, 28.13], [-13.59, 3.43, 28.1], [-13.58, 0.65, 28.1], [-0.56, 2.04, 26.77], [-11.76, 4.78, 26.77], [-12.68, 2.04, 25.47], [-14.53, 4.78, 25.47], [-2.44, 0.67, 25.47], [-2.44, 3.41, 25.46], [-11.72, 4.79, 24.15], [-0.56, 2.04, 24.15], [-1.48, 4.77, 22.88], [-3.37, 2.03, 22.88], [-13.56, 3.43, 22.83], [-13.57, 0.66, 22.81], [-0.52, 2.03, 21.58], [-11.68, 4.82, 21.47], [-12.59, 2.08, 20.33], [-14.54, 4.7, 20.18], [-2.48, 0.61, 20.34], [-2.41, 3.39, 20.34], [-0.43, 1.79, 19.09], [-8.16, 2.05, 31.73], [-5.31, 2.05, 30.64], [-7.22, 4.78, 30.65], [-9.97, 0.63, 30.71], [-9.97, 3.47, 30.71], [-4.32, 4.78, 29.54], [-8.04, 2.04, 29.34], [-8.99, 4.78, 28.08], [-10.8, 2.04, 28.13], [-6.14, 3.43, 28.1], [-6.14, 0.65, 28.1], [-8.0, 2.04, 26.77], [-4.31, 4.78, 26.77], [-5.23, 2.04, 25.47], [-7.09, 4.78, 25.47], [-9.88, 0.67, 25.47], [-9.88, 3.41, 25.46], [-4.32, 4.77, 24.19], [-8.03, 2.05, 24.12], [-8.95, 4.8, 22.82], [-10.77, 2.07, 22.82], [-6.18, 3.38, 22.8], [-6.18, 0.66, 22.82], [-7.99, 2.06, 21.4], [-4.27, 4.75, 21.61], [-5.22, 1.92, 20.16], [-7.1, 4.75, 20.29], [-9.89, 0.78, 20.12], [-9.84, 3.57, 20.1], [-7.86, 2.03, 18.66]], "relaxed_positions_A": [[-5.33, 5.37, 6.67], [-9.56, 2.63, 6.67], [-7.03, 1.83, 7.8], [-7.86, 4.57, 7.8], [-5.9, 3.72, 7.95], [-8.99, 0.98, 7.95], [-5.28, 5.24, 9.33], [-9.6, 2.5, 9.33], [-7.12, 3.35, 10.24], [-7.77, 0.61, 10.24], [-6.43, 4.93, 11.47], [-8.46, 2.19, 11.47], [-5.42, 1.35, 11.72], [-9.47, 4.09, 11.72], [-7.79, 0.57, 12.94], [-7.1, 3.31, 12.94], [-9.51, 2.53, 14.24], [-5.48, 5.3, 14.16], [-8.45, 4.42, 14.29], [-6.5, 1.69, 14.51], [-7.98, 0.56, 15.61], [-7.27, 3.26, 15.68], [-9.64, 3.72, 17.16], [-5.48, 1.45, 16.75], [-8.89, 5.24, 18.44], [-6.03, 3.04, 18.06], [-6.95, 4.93, 17.75], [-4.56, 4.52, 19.05], [-0.37, 5.37, 6.67], [-4.6, 2.63, 6.67], [-2.07, 1.83, 7.8], [-2.89, 4.57, 7.8], [-0.94, 3.72, 7.95], [-4.02, 0.98, 7.95], [-0.32, 5.24, 9.33], [-4.64, 2.5, 9.33], [-2.15, 3.35, 10.24], [-2.81, 0.61, 10.24], [-1.47, 4.93, 11.47], [-3.49, 2.19, 11.47], [-0.46, 1.35, 11.72], [-4.5, 4.09, 11.72], [-2.83, 0.57, 12.94], [-2.13, 3.31, 12.94], [-4.55, 2.52, 14.14], [-0.4, 5.26, 14.18], [-3.55, 4.42, 14.37], [-1.42, 1.69, 14.31], [-2.88, 0.59, 15.59], [-2.04, 3.32, 15.58], [-4.61, 4.08, 16.42], [-0.32, 1.36, 16.47], [-3.88, 0.29, 17.48], [-1.19, 3.1, 17.49], [-3.09, 2.18, 18.01], [-1.89, 4.99, 17.98], [-10.29, 5.37, 6.67], [-14.53, 2.63, 6.67], [-12.0, 1.83, 7.8], [-12.82, 4.57, 7.8], [-10.86, 3.72, 7.95], [-13.95, 0.98, 7.95], [-10.24, 5.24, 9.33], [-14.57, 2.5, 9.33], [-12.08, 3.35, 10.24], [-12.73, 0.61, 10.24], [-11.4, 4.93, 11.47], [-13.42, 2.19, 11.47], [-10.38, 1.35, 11.72], [-14.43, 4.09, 11.72], [-12.75, 0.57, 12.94], [-12.06, 3.31, 12.94], [-14.37, 2.56, 14.18], [-10.36, 5.27, 14.26], [-13.34, 4.43, 14.45], [-11.42, 1.69, 14.32], [-12.66, 0.54, 15.65], [-11.89, 3.32, 15.61], [-14.35, 4.17, 16.89], [-10.25, 0.94, 17.11], [-13.88, 0.39, 18.09], [-10.73, 2.41, 18.46], [-12.78, 2.17, 17.78], [-12.1, 4.8, 18.68], [-0.7, 2.04, 31.78], [-12.74, 2.04, 30.69], [-14.65, 4.78, 30.7], [-2.51, 0.62, 30.76], [-2.51, 3.46, 30.76], [-11.75, 4.77, 29.59], [-0.57, 2.04, 29.39], [-1.53, 4.77, 28.13], [-3.34, 2.04, 28.18], [-13.57, 3.42, 28.15], [-13.57, 0.64, 28.15], [-0.54, 2.03, 26.82], [-11.74, 4.77, 26.82], [-12.66, 2.03, 25.52], [-14.52, 4.77, 25.52], [-2.42, 0.66, 25.52], [-2.42, 3.4, 25.51], [-11.71, 4.78, 24.19], [-0.54, 2.03, 24.21], [-1.49, 4.76, 22.9], [-3.37, 2.02, 22.88], [-13.54, 3.42, 22.86], [-13.56, 0.65, 22.86], [-0.53, 2.02, 21.61], [-11.66, 4.8, 21.48], [-12.58, 2.05, 20.33], [-14.53, 4.7, 20.23], [-2.5, 0.62, 20.33], [-2.43, 3.39, 20.35], [-0.47, 1.78, 19.09], [-8.14, 2.04, 31.78], [-5.29, 2.04, 30.69], [-7.21, 4.78, 30.7], [-9.95, 0.62, 30.76], [-9.95, 3.46, 30.76], [-4.31, 4.77, 29.59], [-8.02, 2.04, 29.39], [-8.97, 4.77, 28.13], [-10.78, 2.04, 28.18], [-6.13, 3.42, 28.15], [-6.12, 0.64, 28.15], [-7.98, 2.03, 26.82], [-4.3, 4.77, 26.82], [-5.22, 2.03, 25.52], [-7.07, 4.77, 25.52], [-9.87, 0.66, 25.52], [-9.87, 3.4, 25.51], [-4.3, 4.76, 24.24], [-8.01, 2.04, 24.18], [-8.96, 4.79, 22.84], [-10.76, 2.05, 22.84], [-6.17, 3.38, 22.85], [-6.16, 0.65, 22.86], [-8.0, 2.05, 21.44], [-4.26, 4.74, 21.64], [-5.26, 1.93, 20.18], [-7.1, 4.75, 20.32], [-9.89, 0.78, 20.12], [-9.84, 3.57, 20.1], [-7.96, 2.05, 18.63]], "largest_force_eV_per_A": 0.059}, "notes_on_the_results": {"warnings": ["The joined cell has rearranged, moving an atom of Pd in Pd₅B₂ by 3.0 Å, and another search could end elsewhere.", "The crystals have begun to react or mix, and the values include that. These atoms have lost at least half of their shortest bonds to their own crystal, and are bonded to the other: 1 Pd of Pd₅B₂ (from B to Mo)."]}, "run_times": ["structure search with the learned potential PET-MAD and D3 (144 atoms): 574 s on 16 vCPUs (AMD EPYC).", "r²SCAN+rVV10 relaxation of a slab in our DFT code, 7 runs (60 to 144 atoms): 122 to 1,312 s each on 16 vCPUs (AMD EPYC, Intel Xeon).", "r²SCAN+rVV10 single point of a slab in our DFT code, 7 runs (60 to 144 atoms): 55 to 373 s each on 16 vCPUs (AMD EPYC, Intel Xeon)."]}